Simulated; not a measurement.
{"formula": "Ca3FeScSi3O12", "space_group": "Ia-3", "property": "band gap", "method": {"name": "HSE06, without phonons or spin–orbit coupling", "program": "dft", "known_error": "In our tests on 44 magnetic insulators of 3d metals, HSE06 missed the measured gap, mostly an edge of absorption, by 0.7 eV on average, and was usually too wide."}, "notes": ["Whether the gap is direct is judged in the zone of the magnetic cell, which is twice as large as the crystal's primitive cell and folds its bands.", "Excitations within a partly filled d shell can absorb light far below this gap.", "The remaining notes are on the crystal's structure and ground state.", "r²SCAN+U can choose the wrong magnetic order, or give one to a crystal that really has none."], "structure": {"cell": {"a": 12.156}, "sites": [["Ca", "24d", 0.1251, 0, 0.25], ["Fe", "8a", 0, 0, 0], ["Sc", "8b", 0.25, 0.25, 0.25], ["Si", "24d", 0.3767, 0, 0.25], ["O", "48e", 0.0383, 0.0485, 0.656], ["O", "48e", 0.0916, 0.1991, 0.2914]], "relaxed_in": "r²SCAN+U (U = 2.5 eV on Fe)", "starting_structure": "a calculated one from the Materials Project"}, "values": {"band_gap_eV": 4.14, "gap_type": "direct", "least_direct_gap_eV": 4.14, "sizes_of_the_largest_moments_within_atomic_spheres_μB": {"Fe": 4.12}}, "ground_state": {"method": "r²SCAN+U", "program": "dft", "energy_above_hull_meV_per_atom": 2, "band_gap_eV": 3.04, "magnetic_order": "antiferromagnetic"}, "run_times": {"this_property": ["HSE06 single point with band energies (160 atoms, 4 k-points, bands at 1 k-point, spin-polarised): 70 s on 32 vCPUs (AMD EPYC)."]}}